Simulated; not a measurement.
{"material": "amorphous Al₈₇Ti₁₃ oxide", "nominal_atomic_percent": {"Al": 33.92, "O": 61.01, "Ti": 5.07}, "how_its_cells_were_made": "The learned potential PET-MAD-S 1.6 cooled 6 melts of about 100 atoms (starting temperature 3000 to 3400 K) at 66 to 74 K/ps, with its pressure corrected to DFT's, to 45% of their starting temperature, and then to 300 K in a few ps. VASP, in r²SCAN+rVV10 without spin, then relaxed each glass's atoms and volume at 0 K. Springs kept the hot anions from pairing. So fast a quench leaves more disorder than a real glass has, and the composition may really crystallise or unmix.", "cell": "Number 3 of 6. One cell's values scatter about the glass's.", "atoms_in_the_cell": {"Al": 34, "O": 61, "Ti": 5}, "structure": {"method": "A learned potential's quench, last relaxed in r²SCAN+rVV10 by our DFT code.", "cubic_cell_side_angstrom": 10.316, "positions_angstrom": {"Al": [[9.12, 9.67, 10.01], [5.59, 2.36, 1.49], [8.04, 7.69, 1.22], [5.5, 4.41, 3.18], [0.28, 4.3, 5.63], [4.43, 1.1, 3.74], [8.59, 1.34, 1.54], [6.42, 5.09, 0.16], [8.93, 0.33, 7.45], [10.15, 4.08, 0.91], [4.92, 7.24, 1.47], [1.87, 6.95, 4.65], [1.72, 6.86, 7.54], [6.07, 10.08, 8.62], [8.89, 8.81, 3.89], [10.19, 3.0, 8.46], [6.5, 9.81, 5.45], [7.15, 4.89, 5.37], [0.27, 6.93, 2.06], [3.89, 5.87, 8.98], [3.95, 0.11, 0.87], [1.31, 1.22, 0.19], [6.64, 9.87, 2.1], [4.47, 1.62, 6.71], [1.54, 9.86, 3.04], [9.46, 1.14, 4.83], [3.51, 4.76, 5.81], [6.43, 7.24, 7.3], [8.84, 3.36, 3.28], [5.08, 6.8, 4.67], [9.32, 6.21, 9.57], [1.77, 4.54, 3.14], [3.04, 3.44, 0.73], [2.41, 3.62, 7.99]], "O": [[5.17, 6.32, 2.96], [9.76, 2.91, 4.91], [9.24, 7.94, 10.23], [3.2, 4.29, 2.22], [2.53, 7.1, 9.24], [0.11, 6.69, 8.2], [6.85, 3.59, 6.51], [5.91, 4.07, 1.46], [9.61, 4.28, 9.46], [3.65, 3.14, 6.77], [8.35, 9.67, 1.45], [4.08, 1.98, 0.63], [7.2, 9.42, 3.82], [9.03, 7.43, 2.75], [3.6, 8.4, 1.2], [10.14, 9.73, 8.44], [4.87, 8.64, 4.96], [0.08, 4.22, 2.79], [4.94, 6.11, 0.14], [1.0, 8.5, 1.67], [0.83, 6.36, 5.91], [3.23, 4.21, 9.48], [8.95, 5.18, 5.79], [7.35, 4.32, 3.72], [8.06, 0.41, 5.91], [8.74, 3.12, 1.42], [3.43, 6.53, 5.26], [2.07, 9.99, 9.6], [4.92, 0.05, 2.41], [8.81, 2.06, 7.99], [5.07, 2.6, 3.2], [1.99, 4.27, 4.86], [1.31, 2.96, 0.74], [0.22, 5.86, 0.7], [0.25, 0.67, 6.38], [9.08, 8.2, 5.55], [6.22, 9.03, 7.13], [9.91, 0.87, 0.35], [3.2, 0.42, 6.91], [7.82, 6.05, 0.44], [6.83, 1.2, 1.21], [1.41, 1.97, 8.73], [2.83, 0.5, 4.19], [1.5, 6.3, 3.11], [2.79, 5.38, 7.42], [5.08, 6.43, 7.87], [4.96, 9.88, 9.87], [0.79, 3.81, 7.23], [5.73, 1.4, 7.91], [10.21, 10.06, 3.79], [7.8, 10.17, 8.89], [6.63, 6.63, 5.6], [7.99, 6.74, 7.99], [5.08, 4.76, 4.92], [2.23, 0.44, 1.61], [6.54, 3.92, 9.21], [5.24, 0.83, 5.3], [8.54, 1.56, 3.31], [2.05, 8.58, 6.9], [2.07, 8.6, 4.23], [6.37, 8.21, 1.45]], "Ti": [[3.27, 9.4, 5.47], [9.29, 6.8, 6.63], [7.04, 2.78, 8.0], [1.41, 10.31, 7.62], [2.12, 8.4, 0.18]]}}, "density": {"method": "The volume that VASP's r²SCAN+rVV10 gave after the learned potential's quench.", "known_error": "It was 4% from the measured density (root mean square) in 45 oxide glasses and dense films.", "g_per_cm3": 3.23}, "thermal_conductivity": {"method": "Calculated by the harmonic theory of Allen and Feldman, in r²SCAN+rVV10 without spin, by our plane-wave PAW DFT code. That relaxed the cell's atoms again at its volume, to 0.003 eV/Å, and found its force constants by perturbation theory, at 500 eV and Γ. They were interpolated to 4×4×4 wavevectors, with the long-ranged forces of the Born charges. A mode's diffusivity sums its couplings to the others by the heat flux, and we gave that sum's delta function a Gaussian's standard deviation of 1.5 meV, which is four spacings of the lower half of the modes. The modes have Bose–Einstein statistics, and the structure is frozen at every temperature. Anharmonicity, the long free paths of sound waves, any electrons' heat and a film's interfaces are left out.", "known_error": "It usually reads low, and it failed its check on films. For about 55 bulk oxide glasses at room temperature, it gave a median 0.8 of the measured value, and 0.65 to 1.1 for eight in ten. About a quarter of those were measured as diffusivities, which we multiplied by our own heat capacities. For 19 oxide and nitride films the median was 0.8 too, but that range was 0.5 to 1.6, and it predicted the changes between one laboratory's films no better than assuming none. In–Zn and In–Ga–Zn oxides read 0.45 to 0.75, and no oxide of Hf or Zr could be checked. Other temperatures are nearly unchecked, and the cold values can be much lower still, as Si₃N₄'s was at 100 K.", "at_300_k_w_per_m_k": 1.46, "along_x_y_and_z_at_300_k_w_per_m_k": [1.38, 1.53, 1.48], "by_temperature_w_per_m_k": {"100 K": 0.565, "150 K": 0.894, "200 K": 1.14, "250 K": 1.33, "300 K": 1.46, "400 K": 1.64, "500 K": 1.74, "600 K": 1.8}}, "dielectric_response": {"method": "Perturbation theory in r²SCAN+rVV10 by our DFT code, on a shifted 2×2×2 mesh, with the ions' part from the harmonic modes at Γ. One soft mode can dominate that part in a cell.", "known_error": "These weren't themselves checked against measurements. In 356 oxide cells both constants were a median 2% above those of a method in VASP, whose static constant erred by about 25% against measured oxides. That one was 1.6 to 1.8 times too high for five of nine films with much La or Zr, and only 0.4 to 0.6 of the four highest measured constants, those of Nb₂O₅, SrTa₂O₆, LaLuO₃ and a bismuth borate.", "electronic_dielectric_constant": 3.08, "static_dielectric_constant": 9.63, "mean_born_charges_e": {"Al": 2.85, "O": -1.91, "Ti": 3.94}}, "run_times": ["r²SCAN+rVV10 relaxation, perturbation theory with a field and Allen–Feldman sums in our DFT code (100 atoms): 388 s on 16 vCPUs (AMD EPYC)."]}